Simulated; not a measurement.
{"formula": "RbNa2Mn3(P2O7)2Cl", "space_group": "C2/c", "property": "magnetic ground state among collinear orders", "method": {"name": "r²SCAN+U (U = 1.7 eV on Mn)", "program": "dft", "known_error": "On oxides and halides with a U in our tests, it told rightly whether a magnet has a net moment or is an antiferromagnet in 158 of 184, missed measured ordered moments by 0.3 μB on average, and gave an order to 10 of 11 that really have none. Its competing phases and elements may have used any of our builds. Put on one zero, their energies agreed within 0.13 meV per atom in nine of ten, but about one magnetic run in fifty ended in another state."}, "notes": ["The moments are spins alone, and a site's is that within a sphere whose radius is about 0.4 of its atom's shortest bond.", "A label such as Mn1 counts that element's sites, in the structure's order.", "In our tests on oxides of divalent Mn or Ni, the gap in r²SCAN with a U was mostly too narrow, by up to 1.8 eV."], "caution": "Some of these results are doubtful; see the notes after them.", "structure": {"cell": {"a": 21.173, "b": 5.243, "c": 13.857, "beta": 119.55}, "sites": [["Rb", "4a", 0, 0, 0], ["Na", "8f", 0.2208, 0.0269, 0.1544], ["Mn", "4e", 0, 0.5522, 0.25], ["Mn", "8f", 0.1565, 0.0126, 0.8443], ["P", "8f", 0.1184, 0.4948, 0.6702], ["P", "8f", 0.1581, 0.4848, 0.4932], ["O", "8f", 0.0405, 0.5005, 0.6457], ["O", "8f", 0.1076, 0.4525, 0.0478], ["O", "8f", 0.1189, 0.3713, 0.8832], ["O", "8f", 0.1547, 0.2359, 0.7076], ["O", "8f", 0.1585, 0.1976, 0.4786], ["O", "8f", 0.1664, 0.2907, 0.2447], ["O", "8f", 0.2317, 0.4052, 0.0735], ["Cl", "4e", 0, 0.0403, 0.25]], "relaxed_in": "r²SCAN+U (U = 1.7 eV on Mn)", "starting_structure": "a measured one from the Crystallography Open Database"}, "values": {"magnetic_order": "antiferromagnetic", "kind_of_order_is_decided_in_this_method": true, "net_moment_μB_per_formula_unit": 0.0, "site_moments_μB": {"Mn1": [4.11, -4.11], "Mn2": [4.22, -4.22], "O3": [0.04, -0.04, 0.0]}, "list_of_orders": [{"order": "the ground state's order (spins opposed in half of the Mn1–Mn2 pairs at 3.69 Å, half at 4.15 Å, none of the Mn2–Mn2 pairs at 4.86 Å, all of the Mn1–Mn1 pairs at 5.24 Å and all of the Mn2–Mn2 pairs at 5.80 Å)", "energy_meV_per_magnetic_atom": -7.9}, {"order": "spins opposed in all of the Mn1–Mn2 pairs at 3.69 Å, none at 4.15 Å, none of the Mn2–Mn2 pairs at 4.86 Å, all of the Mn1–Mn1 pairs at 5.24 Å and none of the Mn2–Mn2 pairs at 5.80 Å", "energy_meV_per_magnetic_atom": -7.0}, {"order": "spins opposed in all of the Mn1–Mn2 pairs at 3.69 Å, none at 4.15 Å, all of the Mn2–Mn2 pairs at 4.86 Å, all of the Mn1–Mn1 pairs at 5.24 Å and none of the Mn2–Mn2 pairs at 5.80 Å", "energy_meV_per_magnetic_atom": -6.4}, {"order": "parallel spins", "energy_meV_per_magnetic_atom": 0}]}, "ground_state": {"method": "r²SCAN+U", "program": "dft", "energy_above_hull_meV_per_atom": 0}, "notes_on_the_results": {"notes": ["By their coarse meshes of k-points, the list's energies can be several meV off.", "Spins are opposed in half of the Mn1–Mn2 pairs at 3.69 Å and in half at 4.15 Å. The pairs that Cl bridges at over 140° are Mn–Cl–Mn at 5.24 Å (180°) and 5.80 Å (169°), all opposed.", "This is the lowest state found from 25 collinear starts. The list's distances and energies, per Mn, are from rougher runs with fewer k-points, on the structure relaxed from parallel spins. With the full k-points, and relaxed only where that promised a gain, this state lies 7.8 meV per Mn below parallel spins. Relaxing this order promised next to no gain, so its structure is the one to which the parallel start relaxed. The list leaves out further states, from −6.2 up."]}}